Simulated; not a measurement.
{"formula": "K2Zn2CrSe4", "space_group": "C2/m", "property": "electric field gradients and quadrupole couplings", "method": {"name": "r²SCAN+rVV10", "program": "dft", "known_error": "In our tests on 74 crystals, none a known magnet or with a U, 83 quadrupole couplings lay typically 10% from the measured ones, but small ones can be far off, and in four salts with nearly degenerate d orbitals Fe's Mössbauer splittings were mostly 1.6 to 3 times too large."}, "notes": ["The gradients are for atoms at rest. Vzz is the tensor's principal value of largest size. A coupling is the size of eQVzz/h, for the isotope's tabulated quadrupole moment Q (Stone, IAEA, INDC(NDS)-0833, 2021). A site's number counts its element's sites in the structure's order.", "The gradients are those of the magnetic state, whose order, uneven filling of the orbitals or slight distortion can give a site a gradient or an asymmetry that the structure's symmetry forbids. Where it makes a site's atoms differ, the largest is given. An NQR line leaves out the hyperfine field of that order, which would split it.", "The remaining notes are on the crystal's structure and ground state.", "Without a U, the gap in r²SCAN+rVV10 of a compound with moments on an open d shell can be several times too narrow.", "r²SCAN+rVV10 can choose the wrong magnetic order, or give one to a crystal that really has none."], "caution": "Some of these results are doubtful; see the notes after them.", "structure": {"cell": {"a": 15.947, "b": 3.881, "c": 7.435, "beta": 107.64}, "sites": [["K", "4i", 0.1227, 0, 0.5377], ["Zn", "4i", 0.3283, 0, 0.0101], ["Cr", "2a", 0, 0, 0], ["Se", "4i", 0.2172, 0, 0.1988], ["Se", "4i", 0.4789, 0, 0.2151]], "relaxed_in": "r²SCAN+rVV10", "starting_structure": "a calculated one from the Alexandria database"}, "values": {"sites": {"K": {"Vzz_1e21_V_per_m2": 0.82, "asymmetry": 0.65, "isotope": "39K", "quadrupole_coupling_size_MHz": 1.2, "highest_NQR_line_MHz": 0.639}, "Zn": {"Vzz_1e21_V_per_m2": 2.66, "asymmetry": 0.89, "Vzz_axis": "towards a neighbouring Se", "isotope": "67Zn", "quadrupole_coupling_size_MHz": 7.85, "highest_NQR_line_MHz": 2.11}, "Cr": {"Vzz_1e21_V_per_m2": 0.77, "asymmetry": 0.08, "isotope": "53Cr", "quadrupole_coupling_size_MHz": 2.79, "highest_NQR_line_MHz": 1.4}, "Se1": {"Vzz_1e21_V_per_m2": -3.01, "asymmetry": 0.71}, "Se2": {"Vzz_1e21_V_per_m2": 7.96, "asymmetry": 0.81}}}, "ground_state": {"method": "r²SCAN+rVV10", "program": "dft", "energy_above_hull_meV_per_atom": 8, "magnetic_order": "antiferromagnetic"}, "notes_on_the_results": {"notes": ["Where the asymmetry is near 1, Vzz's sign and axis say little."]}, "run_times": {"this_property": ["r²SCAN+rVV10 single point with electric field gradients (18 atoms, 96 k-points, spin-polarised): 48 s on 16 vCPUs (Intel Xeon)."]}}